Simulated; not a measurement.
{"formula": "YSc4Zn5", "space_group": "P4/mmm", "property": "Bader charges", "method": {"name": "r²SCAN, with Bader's analysis of the density", "program": "our DFT code", "known_error": "In our tests on over 100 crystals, our DFT code's and VASP's mean charges of an element differed by 0.01 e in the median, and by about 0.3 e at most, in perchlorates, where our DFT code's match a calculation with all the electrons."}, "notes": ["A Bader charge is not an oxidation state: in a salt it's usually smaller, and in an alloy it also counts how the atoms share the space.", "Our own script averages the atoms' charges, and gives any maximum of the density on a bond between two like atoms of a non-metal or metalloid to those atoms.", "Electrons between the atoms, as in an electride, count as an atom's unless the density has a maximum there."], "structure": {"cell": {"a": 3.378, "c": 16.885}, "sites": [["Y", "1a", 0, 0, 0], ["Sc", "2g", 0, 0, 0.2082], ["Sc", "2g", 0, 0, 0.4027], ["Zn", "1d", 0.5, 0.5, 0.5], ["Zn", "2h", 0.5, 0.5, 0.1147], ["Zn", "2h", 0.5, 0.5, 0.3048]], "relaxed_in": "r²SCAN", "starting_structure": "a calculated one from the Alexandria database"}, "values": {"mean_charges_e": {"Y": 1.45, "Sc": 1.45, "Zn": -1.45}, "mean_basin_volumes_Å3": {"Y": 17.2, "Sc": 12.4, "Zn": 25.2}}, "ground_state": {"method": "r²SCAN", "program": "our DFT code", "energy_above_hull_meV_per_atom": 7, "magnetic_order": "none"}, "run_times": {"this_property": ["Our DFT code, r²SCAN single point with Bader charges (10 atoms, 484 k-points): 24 s on 4 vCPUs (AMD EPYC)."]}}